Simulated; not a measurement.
{"formula": "SiC", "space_group": "P3m1", "property": "spontaneous polarisation and its reversal", "method": {"name": "r²SCAN, with a search for a non-polar structure from which the Berry phase could be followed, at 0 K", "program": "Our DFT code, with our own scripts for that search", "known_error": "In our tests on eight crystals a second program repeated the reference's energy within about 4 meV per atom, but those references all had sound paths to their crystals, and lay less than 200 meV per atom above them."}, "notes": ["The reference was relaxed with its symmetry held, and is given with its own axes, origin and order of sites.", "The search went on to far references, which take a large shear, or a shift of over 1.2 Å for some atom or 0.56 Å as a root mean square.", "Of five far references that were found, DFT was given only the two that a learned potential, PET-OMat, chose after relaxing each itself. No value here is the potential's.", "The remaining notes are on the crystal's structure and ground state.", "The gap in r²SCAN is typically 20 to 30% too narrow, by our tests."], "caution": "Some of these results are doubtful; see the notes after them.", "structure": {"cell": {"a": 3.078, "c": 25.182}, "sites": [["Si", "1a", 0, 0, 0], ["Si", "1a", 0, 0, 0.2001], ["Si", "1a", 0, 0, 0.4001], ["Si", "1a", 0, 0, 0.6002], ["Si", "1b", "1/3", "2/3", 0.1001], ["Si", "1b", "1/3", "2/3", 0.5002], ["Si", "1b", "1/3", "2/3", 0.8001], ["Si", "1c", "2/3", "1/3", 0.3001], ["Si", "1c", "2/3", "1/3", 0.7], ["Si", "1c", "2/3", "1/3", 0.9001], ["C", "1a", 0, 0, 0.075], ["C", "1a", 0, 0, 0.275], ["C", "1a", 0, 0, 0.4751], ["C", "1a", 0, 0, 0.6752], ["C", "1b", "1/3", "2/3", 0.1753], ["C", "1b", "1/3", "2/3", 0.5754], ["C", "1b", "1/3", "2/3", 0.8753], ["C", "1c", "2/3", "1/3", 0.3753], ["C", "1c", "2/3", "1/3", 0.775], ["C", "1c", "2/3", "1/3", 0.9751]], "relaxed_in": "r²SCAN", "starting_structure": "a measured one from the Crystallography Open Database"}, "values": {"spontaneous_polarisation_μC_per_cm2": null, "switching_barrier_upper_bound_meV_per_atom": null, "polar_well_depth_upper_bound_meV_per_atom": null, "ideal_switching_field_upper_bound_MV_per_cm": null, "reference_energy_above_the_crystal_meV_per_atom": 471, "reference_structure": {"space_group": "P-3m1", "cell": {"a": 3.144, "c": 28.145}, "sites": [["Si", "2c", 0, 0, 0.238], ["Si", "2d", "1/3", "2/3", 0.0355], ["Si", "2d", "1/3", "2/3", 0.4411], ["Si", "2d", "1/3", "2/3", 0.6304], ["Si", "2d", "1/3", "2/3", 0.8331], ["C", "2c", 0, 0, 0.1617], ["C", "2d", "1/3", "2/3", 0.3645], ["C", "2d", "1/3", "2/3", 0.554], ["C", "2d", "1/3", "2/3", 0.7566], ["C", "2d", "1/3", "2/3", 0.9592]]}}, "ground_state": {"method": "r²SCAN", "program": "our DFT code", "energy_above_hull_meV_per_atom": 0, "magnetic_order": "none"}, "notes_on_the_results": {"notes": ["No polarisation or barrier is given. The reference is a non-polar structure halfway to the reversed crystal, but on the way to it the gap closes, or falls under 0.15 eV, in r²SCAN (whose gaps are usually too narrow). Each atom is taken straight to a nearby place of its kind in the reversed copy, so routes on which a group turns far, and most on which layers slide, aren't tried.", "The reference lies so high that it says little of how firmly the crystal is polar, and no depth is given for the polar well.", "A far one, in space group R-3m, lies 80.0 meV per atom above the crystal. It gives no polarisation, since on the way to it the gap closes, or falls under 0.15 eV, in r²SCAN (whose gaps are usually too narrow).", "A far one, in space group P-1, lies 583 meV per atom above the crystal. It gives no polarisation, since it has no gap, or one under 0.15 eV, in r²SCAN (whose gaps are usually too narrow).", "The remaining notes are on the crystal's structure and ground state.", "Another structure of this formula is level with the crystal within the error of its estimate. The estimate rests on a stored DFT result in VASP's r²SCAN, shifted by a fit to the scale of our DFT code's r²SCAN. Only the shift depends on a structure that a learned potential relaxed."]}, "run_times": {"this_property": ["Our DFT code, r²SCAN relaxation, 10 runs (20 atoms): from 6 s (64 k-points, 3 steps) to 30 s (216 k-points, 7 steps) on 16 vCPUs (AMD EPYC), summing to 3.0 min.", "Our DFT code, r²SCAN single point with band energies, 4 runs (20 atoms): from 5 s (64 k-points, bands at 48 k-points) to 13 s (49 k-points, bands at 162 k-points) on 16 vCPUs (AMD EPYC), summing to 37 s.", "Our DFT code, r²SCAN single point with band energies (20 atoms, 64 k-points, bands at 23 k-points): 7 s on 4 vCPUs (AMD EPYC).", "Our DFT code, r²SCAN single point with Berry-phase polarisation, 10 runs (20 atoms): from 22 s to 72 s (both of those: 8×8×8 k-mesh) on 16 vCPUs, summing to 9.4 min.", "Our DFT code, r²SCAN single point with Berry-phase polarisation, stopped by an error, 4 runs (20 atoms): from 21 s to 54 s (both of those: 242 k-points) on 16 vCPUs (AMD EPYC), summing to 2.7 min.", "The learned potential PET-OMat, screening of polarisation-switching paths (20 atoms, 5 paths): 40 s on 4 vCPUs (AMD EPYC).", "Our DFT code, r²SCAN single point (20 atoms, 256 k-points): 8 s on 4 vCPUs (AMD EPYC).", "Our DFT code, r²SCAN single point (20 atoms, 512 k-points): 18 s on 16 vCPUs (AMD EPYC).", "Together these used 4.3 vCPU-hours."]}}